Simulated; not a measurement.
{"formula": "ScNi3CuB", "space_group": "P6/mmm", "property": "electric field gradients and quadrupole couplings", "method": {"name": "r²SCAN", "program": "our DFT code", "known_error": "In our tests on 74 crystals, 83 quadrupole couplings of various elements lay typically 10% from the measured ones, and within 25% four times in five, though small ones can be far off."}, "notes": ["The gradients are for atoms at rest. Vzz is the tensor's principal value of largest size. A coupling is the size of eQVzz/h, for the isotope's tabulated quadrupole moment Q (Stone, IAEA, INDC(NDS)-0833, 2021). A site's number counts its element's sites in the structure's order.", "The gradient at Ni is less sure than the known error says. In our repeats of gradients over 0.3 × 10²¹ V/m² that passed our other checks, our DFT code's and VASP's sizes differed by over a quarter at 17 of 48 sites of Ni and 12 of 44 of Ir, against 4% of all others."], "caution": "Some of these results are doubtful; see the notes after them.", "values": {"sites": {"Sc1": {"Vzz_1e21_V_per_m2": 2.09, "asymmetry": 0.0, "isotope": "45Sc", "quadrupole_coupling_size_MHz": 11.1, "highest_NQR_line_MHz": 2.39}, "Sc2": {"Vzz_1e21_V_per_m2": 1.94, "asymmetry": 0.0, "isotope": "45Sc", "quadrupole_coupling_size_MHz": 10.3, "highest_NQR_line_MHz": 2.21}, "Ni": {"Vzz_1e21_V_per_m2": -3.43, "asymmetry": 0.1, "isotope": "61Ni", "quadrupole_coupling_size_MHz": 13.4, "highest_NQR_line_MHz": 6.73}, "Cu": {"Vzz_1e21_V_per_m2": -4.35, "asymmetry": 0.0, "Vzz_axis": "along c", "isotope": "63Cu", "quadrupole_coupling_size_MHz": 23.1, "highest_NQR_line_MHz": 11.6}, "B": {"Vzz_1e21_V_per_m2": -0.59, "asymmetry": 0.0, "isotope": "11B", "quadrupole_coupling_size_MHz": 0.583, "highest_NQR_line_MHz": 0.292}}}, "structure": {"cell": {"a": 4.879, "c": 6.798}, "sites": [["Sc", "1a", 0, 0, 0], ["Sc", "1b", 0, 0, 0.5], ["Ni", "6i", 0.5, 0, 0.2946], ["Cu", "2c", "1/3", "2/3", 0], ["B", "2d", "1/3", "2/3", 0.5]], "relaxed_in": "r²SCAN", "starting_structure": "a calculated one, made by putting other elements into a structure from the Materials Project or the Crystallography Open Database and relaxing it with the learned potential PET-OMat"}, "ground_state": {"method": "r²SCAN", "program": "our DFT code", "energy_above_hull_meV_per_atom": 0, "magnetic_order": "none"}, "notes_on_the_results": {"notes": ["By Löwdin's projections, Cu's d orbitals hold 9.72 electrons, and dxy + dx²−y² − (dxz + dyz)/2 − dz² is +0.02, with z along the axis of Vzz. These counts move charge from anions to cations, so they compare only between sites with like neighbours, and to about 0.03 electron. A positive imbalance makes Vzz more positive, but uneven p orbitals, which aren't counted, often outweigh it.", "At Sc1, Sc2, Ni and B, a coarser mesh of k-points may change the gradient by up to a quarter, or by 0.04 × 10²¹ V/m² where it is small."]}, "run_times": {"this_property": ["Our DFT code, r²SCAN single point with electric field gradients (12 atoms, 1,690 k-points): 14 s on 16 vCPUs (AMD EPYC).", "Our DFT code, r²SCAN single point with electric field gradients (12 atoms, 800 k-points): 38 s on 4 vCPUs (Intel Xeon).", "Our DFT code, r²SCAN single point (12 atoms, 800 k-points): 39 s on 4 vCPUs (AMD EPYC).", "Together these used 8.9 vCPU-minutes."]}}